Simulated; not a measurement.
{"formula": "Co2(OH)3Cl", "space_group": "C2/m", "property": "relaxed structure and formation energy", "method": {"name": "r²SCAN+U (U = 2.3 eV on Co)", "program": "dft", "known_error": "On oxides and halides with a U in our tests, it missed measured formation enthalpies by 0.03 eV per atom and volumes by 1% on average. Its competing phases and elements may have used any of our builds. Put on one zero, their energies agreed within 0.13 meV per atom in nine of ten, but about one magnetic run in fifty ended in another state."}, "notes": ["A learned potential took the relaxation's first steps, and DFT finished it. No distortion of lower symmetry was looked for, except any that an order of spins or orbitals brings, so the crystal may be unstable against one.", "The hull is built from a list of measured and predicted phases of these elements, in the same method. Most of those were relaxed by a learned potential and then loosely by DFT, which in a few left the potential's cell as it was.", "The energies of the metals with a U, and of O₂, F₂ and Cl₂, each have a shift that is fitted to measured formation enthalpies.", "The formation energy leaves out zero-point energy, which matters with so much hydrogen.", "A label such as Co1 counts that element's sites, in the structure's order.", "The formation energy is relative to Co's fitted energy, O₂'s fitted energy, H₂ molecules and Cl₂'s fitted energy.", "In our tests on oxides, the gap in r²SCAN with a U missed measured ones by 0.5 eV on average, and was about as often too wide as too narrow.", "r²SCAN+U can choose the wrong magnetic order, or give one to a crystal that really has none.", "With a U, an order of the d orbitals can distort a crystal far more than it really does."], "caution": "Some of these results are doubtful; see the notes after them.", "structure": {"cell": {"a": 10.385, "b": 6.887, "c": 6.219, "beta": 118.01}, "sites": [["Co", "2a", 0, 0, 0], ["Co", "2c", 0, 0, 0.5], ["Co", "4e", 0.25, 0.25, 0], ["O", "4i", 0.2322, 0, 0.1624], ["O", "8j", 0.0329, 0.1964, 0.7708], ["H", "4i", 0.2732, 0, 0.3376], ["H", "8j", 0.0341, 0.3042, 0.2716], ["Cl", "4i", 0.2827, 0, 0.7149]], "relaxed_in": "r²SCAN+U (U = 2.3 eV on Co)", "before_relaxation": {"source": "a calculated one from the Materials Cloud three-dimensional crystals database, as copied in the data set Massive Atomic Diversity", "space_group": "R-3m", "cell": {"a": 6.853, "c": 13.161}, "sites": [["Co", "3a", 0, 0, 0], ["Co", "9d", 0.5, 0, 0.5], ["O", "18h", 0.13, 0.87, 0.1062], ["H", "18h", 0.1305, 0.8695, 0.597], ["Cl", "6c", 0, 0, 0.2973]]}}, "values": {"formation_energy_eV_per_atom": -1.209, "energy_above_hull_meV_per_atom": 0, "band_gap_eV": 3.03, "gap_is_direct": false, "least_direct_gap_eV": 3.06, "density_g_per_cm3": 3.46, "volume_Å3_per_atom": 10.91, "magnetic_order": "ferrimagnetic", "kind_of_order_is_decided_in_this_method": false, "net_moment_μB_per_formula_unit": 3.0, "dimensions_of_bonding": 3, "is_polar": false, "nearest_neighbours_Å": {"O–H": 0.97, "Co–O": 2.05, "H–Cl": 2.3}, "neighbours": {"Co1": "6 O (4 at 2.11 and 2 at 2.13 Å) [CoO₆ octahedron, angles 79 to 101°]", "Co2 and Co3": "4 O at 2.05 to 2.06 Å and 2 Cl at 2.59 to 2.61 Å [CoO₄Cl₂ octahedron, angles 81 to 99°]", "O1 and O2": "1 H at 0.97 Å and 3 Co at 2.05 to 2.13 Å", "H1 and H2": "1 O at 0.97 Å, facing 1 Cl at 2.30 Å (O–H···Cl 159 to 160°)", "Cl": "3 H at 2.30 Å (bonded to other atoms) and 3 Co (1 at 2.59 and 2 at 2.61 Å)"}, "shortest_distances_of_other_pairs_Å": {"Co–Co": 3.11}, "lowest_mixture_of_other_formulas": [{"formula": "Co(OH)2", "space_group": "C2/m", "share_of_atoms": 0.556, "formation_energy_eV_per_atom": -1.163}, {"formula": "Co(OH)Cl", "space_group": "P2_1/c", "share_of_atoms": 0.444, "formation_energy_eV_per_atom": -1.189, "structure_is_by_analogy": true}], "energy_above_that_mixture_meV_per_atom": -34}, "notes_on_the_results": {"notes": ["The crystal's structure is within 0.1 Å of space group R-3m.", "The crystal's relaxation began in space group R-3m with 18 atoms in the primitive cell, and didn't keep that symmetry.", "Through its 6 O, Co1 shares edges with 6 Co. Through their 4 O and 2 Cl, Co2 and Co3 each share edges with 6 Co.", "Another structure of this formula, one built by analogy with a form of Fe₂O₃H₃Cl, in space group Pnma, is level with the crystal, and has nearly the same volume.", "The magnetic order is undecided, since the lowest states are too close to rank with confidence.", "Occupations of the d shells' natural orbitals, out of 1 for each spin, with U = 2.3 eV on Co: Co1, majority 1.00 × 5 and minority 0.99 × 2, 0.12 × 2, 0.03; Co2, majority 1.00 × 3, 0.99 × 2 and minority 1.00, 0.99, 0.15, 0.08, 0.04; Co3, majority 1.00 × 4, 0.99 and minority 1.00, 0.99, 0.15, 0.08, 0.04.", "The electrons with a U may settle in several states, and this is the lowest that a search found in this cell. The orbitals with a U have less symmetry than the starting structure, and the atoms were free to follow.", "The band gap runs from the top of the valence bands at Γ in the majority spin to the bottom of the conduction bands at the zone-boundary point k = (0, 0, 0.5) in the other. The least direct gap within one spin lies at Γ. Here k is in the reciprocal axes of the conventional cell."]}, "run_times": {"relaxation_and_ground_state": ["r²SCAN+U single point (18 atoms, 50 k-points, spin-polarised): 27 s on 4 vCPUs (AMD EPYC).", "r²SCAN+U search for the lowest filling of the orbitals, 3 runs (18 atoms, 16 k-points, spin-polarised, light settings): 9 s to 3.1 min each on 4 vCPUs (AMD EPYC), summing to 4.8 min.", "r²SCAN+U single point, 20 runs (18 atoms): from 6 s (24 k-points, spin-polarised, light settings) to 27 s (48 k-points, spin-polarised) on 4 vCPUs (AMD EPYC), summing to 5.1 min.", "r²SCAN+U single point, 16 runs (spin-polarised): from 10 s (18 atoms, 48 k-points, light settings) to 47 s (18 atoms, 175 k-points, light settings) on 16 vCPUs (AMD EPYC), summing to 5.2 min.", "r²SCAN+U relaxation, 7 runs (spin-polarised): from 12 s (18 atoms, 48 k-points, 5 steps) to 43 s (36 atoms, 30 k-points, 6 steps) on 16 vCPUs (AMD EPYC), summing to 3.0 min.", "r²SCAN+U single point with band energies, 2 runs (18 atoms, 192 k-points, spin-polarised): 15 s (bands at 21 k-points) and 19 s (bands at 97 k-points) on 16 vCPUs (AMD EPYC).", "Together these used 3.0 vCPU-hours."]}}